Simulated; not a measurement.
{"material": "InSe on HgI₂", "family": "stacked monolayers of unlike semiconductors", "design": {"first": "HgI2", "second": "InSe"}, "what": "The band offsets of one monolayer on another. The barrier for an electron is the second sheet's conduction edge less the first's, and for a hole the first's valence edge less the second's. Where a sheet's two faces are of different elements, the one named last faces the other sheet. A polar sheet's free structure may be given either way up. No sheet's stability was tested. Structures are Cartesian, in Å.", "method": "Each free sheet is relaxed in r²SCAN+rVV10 within its structure type, after a rough relaxation in PBEsol. Its band edges against the vacuum are HSE06's, with r²SCAN's shift by spin–orbit coupling. A slightly strained common cell, relaxed in r²SCAN+rVV10, adds the dipole that joining makes. It stands for a twisted or incommensurate stack, on which the spacing and binding depend. The sheets' mixing of states and screening of each other are left out, as are excitons, and an alloy is one ordered cell. All is in VASP, without spin polarisation.", "check_against_measurements": {"summary": "No barrier for electrons was scored against a measurement in this family. Five between dichalcogenides of Mo, W or Pt were missed by 0.07 eV on average (Baranowski 2017, Li 2021, Catanzaro 2023, Zhao 2024, Zhang 2025). The one that was found for another sheet, from MoS₂ into BN, is converted from two measurements for holes that disagree (Xing 2020, Huberich 2026), and the calculation is 1.3 eV under their mean. The barrier for holes failed its check, mostly through doubtful measurements that it missed by up to 2.8 eV, as from WSe₂ into SnS₂ (Zribi 2019). It was 0.4 to 0.5 eV too small into BN from three dichalcogenides (Ulstrup 2019, Sushko 2020, Magorrian 2022), and 0.4 too large from MoSe₂ into PbI₂ (Xiao 2020). From WS₂ into GaS it is 0.97 eV, against 0.58 for stoichiometric GaS and 0.92 for a sulphur-poor film (Lu 2021). The least change below is a guess from those misses. No binding energy was checked.", "properties": {"barrier for electrons": {"bar": "unchecked", "least_change_taken_as_resolved": "0.6 eV"}}, "failed": {"barrier for holes": "an error in a change of 1.12 eV, against a bar of 0.35 and 1.07 for predicting no change, mostly through three doubtful measurements among nine"}}, "caution": "Some of these results are doubtful; see the notes after them.", "first": {"name": "HgI2", "formula": "HgI2", "structure_type": "tetrahedra that share corners, as in red HgI₂", "edges_against_the_facing_vacuum_eV": {"r2SCAN": {"valence": -6.409, "conduction": -4.161}, "HSE06": {"valence": -6.797, "conduction": -3.962}, "HSE06_with_spin_orbit_shift": {"valence": -6.471, "conduction": -3.911}}, "edges_in_this_cell's_zone": ["0.04 Å⁻¹ from Γ", "0.04 Å⁻¹ from Γ"], "gap_eV": 2.56, "least_direct_gap_eV": 2.56, "vacuum_rise_from_far_to_facing_side_eV": -0.0, "before_relaxing": {"symbols": ["Hg", "I", "I"], "cell": [[4.357, 0.0, 0.0], [0.0, 4.357, 0.0], [0.0, 0.0, 17.43608]], "positions": [[0.0, 0.0, 8.71804], [2.1785, 0.0, 7.0], [0.0, 2.1785, 10.43608]]}, "relaxed": {"symbols": ["Hg", "I", "I"], "cell": [[4.359202, 0.0, 0.0], [0.0, 4.359202, 0.0], [0.0, 0.0, 17.593845]], "positions": [[0.0, 0.0, 8.796923], [2.179601, 0.0, 7.0], [0.0, 2.179601, 10.593845]]}}, "second": {"name": "InSe", "formula": "InSe", "structure_type": "like GaSe, with pairs of bonded cations", "edges_against_the_facing_vacuum_eV": {"r2SCAN": {"valence": -6.247, "conduction": -4.191}, "HSE06": {"valence": -6.51, "conduction": -4.098}, "HSE06_with_spin_orbit_shift": {"valence": -6.481, "conduction": -4.092}}, "edges_in_this_cell's_zone": ["0.26 Å⁻¹ from Γ", "Γ"], "gap_eV": 2.388, "least_direct_gap_eV": 2.426, "vacuum_rise_from_far_to_facing_side_eV": 0.0, "before_relaxing": {"symbols": ["Se", "In", "In", "Se"], "cell": [[4.0348, 0.0, 0.0], [-2.0174, 3.494239, 0.0], [0.0, 0.0, 19.238218]], "positions": [[0.0, 2.329493, 7.0], [0.0, 0.0, 8.199109], [0.0, 0.0, 11.039109], [0.0, 2.329493, 12.238218]]}, "relaxed": {"symbols": ["Se", "In", "In", "Se"], "cell": [[4.011502, 0.0, 0.0], [-2.005751, 3.474063, 0.0], [0.0, 0.0, 19.338105]], "positions": [[-0.0, 2.316042, 7.0], [-0.0, 0.0, 8.276036], [-0.0, 0.0, 11.062069], [-0.0, 2.316042, 12.338105]]}}, "alignment": "type II, with electrons in InSe and holes in HgI₂, 2.37 eV apart", "barriers_from_first_into_second_eV": {"electron": -0.192, "hole": 0.021}, "stack": {"principal_strains": [[0.0182, -0.0277], [0.0302, -0.0172]], "spacing_A": 3.569, "rigid_binding_meV_per_A2": 9.18, "rise_of_second_sheet_by_the_dipole_eV": -0.011, "before_relaxing": {"symbols": ["Hg", "I", "I", "Hg", "I", "I", "Hg", "I", "I", "Hg", "I", "I", "Hg", "I", "I", "Hg", "I", "I", "Hg", "I", "I", "Hg", "I", "I", "Hg", "I", "I", "Hg", "I", "I", "Hg", "I", "I", "Hg", "I", "I", "Se", "In", "In", "Se", "Se", "In", "In", "Se", "Se", "In", "In", "Se", "Se", "In", "In", "Se", "Se", "In", "In", "Se", "Se", "In", "In", "Se", "Se", "In", "In", "Se", "Se", "In", "In", "Se", "Se", "In", "In", "Se", "Se", "In", "In", "Se", "Se", "In", "In", "Se", "Se", "In", "In", "Se", "Se", "In", "In", "Se", "Se", "In", "In", "Se", "Se", "In", "In", "Se", "Se", "In", "In", "Se"], "cell": [[13.840741, 0.0, 0.0], [6.233896, 16.310583, 0.0], [0.0, 0.0, 26.40595]], "positions": [[10.327985, 14.951368, 8.796923], [9.548748, 12.912545, 7.0], [12.37503, 14.27176, 10.593845], [14.422074, 13.592152, 8.796923], [13.642837, 11.55333, 7.0], [16.469118, 12.912545, 10.593845], [4.675422, 12.232937, 8.796923], [3.896185, 10.194114, 7.0], [6.722467, 11.55333, 10.593845], [8.769511, 10.873722, 8.796923], [7.990274, 8.834899, 7.0], [10.816556, 10.194114, 10.593845], [12.8636, 9.514507, 8.796923], [12.084363, 7.475684, 7.0], [14.910644, 8.834899, 10.593845], [3.116948, 8.155291, 8.796923], [2.337711, 6.116469, 7.0], [5.163993, 7.475684, 10.593845], [7.211037, 6.796076, 8.796923], [6.4318, 4.757253, 7.0], [9.258081, 6.116469, 10.593845], [11.305126, 5.436861, 8.796923], [10.525889, 3.398038, 7.0], [13.35217, 4.757253, 10.593845], [1.558474, 4.077646, 8.796923], [0.779237, 2.038823, 7.0], [3.605519, 3.398038, 10.593845], [5.652563, 2.71843, 8.796923], [4.873326, 0.679608, 7.0], [7.699607, 2.038823, 10.593845], [9.746652, 1.359215, 8.796923], [15.201311, 15.630975, 7.0], [11.793696, 0.679608, 10.593845], [0.0, 0.0, 8.796923], [5.454659, 14.27176, 7.0], [8.280941, 15.630975, 10.593845], [15.942675, 12.402937, 19.40595], [17.010261, 14.44176, 18.129914], [17.010261, 14.44176, 15.343881], [15.942675, 12.402937, 14.067845], [16.114294, 8.325291, 19.40595], [17.18188, 10.364114, 18.129914], [17.18188, 10.364114, 15.343881], [16.114294, 8.325291, 14.067845], [12.568299, 10.364114, 19.40595], [13.635885, 12.402937, 18.129914], [13.635885, 12.402937, 15.343881], [12.568299, 10.364114, 14.067845], [12.739918, 6.286469, 19.40595], [13.807504, 8.325291, 18.129914], [13.807504, 8.325291, 15.343881], [12.739918, 6.286469, 14.067845], [12.911536, 2.208823, 19.40595], [13.979122, 4.247646, 18.129914], [13.979122, 4.247646, 15.343881], [12.911536, 2.208823, 14.067845], [9.022305, 12.402937, 19.40595], [10.089891, 14.44176, 18.129914], [10.089891, 14.44176, 15.343881], [9.022305, 12.402937, 14.067845], [9.193923, 8.325291, 19.40595], [10.261509, 10.364114, 18.129914], [10.261509, 10.364114, 15.343881], [9.193923, 8.325291, 14.067845], [9.365542, 4.247646, 19.40595], [10.433128, 6.286469, 18.129914], [10.433128, 6.286469, 15.343881], [9.365542, 4.247646, 14.067845], [9.537161, 0.17, 19.40595], [10.604746, 2.208823, 18.129914], [10.604746, 2.208823, 15.343881], [9.537161, 0.17, 14.067845], [5.647929, 10.364114, 19.40595], [6.715515, 12.402937, 18.129914], [6.715515, 12.402937, 15.343881], [5.647929, 10.364114, 14.067845], [5.819548, 6.286469, 19.40595], [6.887133, 8.325291, 18.129914], [6.887133, 8.325291, 15.343881], [5.819548, 6.286469, 14.067845], [5.991166, 2.208823, 19.40595], [7.058752, 4.247646, 18.129914], [7.058752, 4.247646, 15.343881], [5.991166, 2.208823, 14.067845], [12.396681, 14.44176, 19.40595], [7.23037, 0.17, 18.129914], [7.23037, 0.17, 15.343881], [12.396681, 14.44176, 14.067845], [2.445172, 4.247646, 19.40595], [3.512757, 6.286469, 18.129914], [3.512757, 6.286469, 15.343881], [2.445172, 4.247646, 14.067845], [2.61679, 0.17, 19.40595], [3.684376, 2.208823, 18.129914], [3.684376, 2.208823, 15.343881], [2.61679, 0.17, 14.067845], [19.317051, 14.44176, 19.40595], [0.31, 0.17, 18.129914], [0.31, 0.17, 15.343881], [19.317051, 14.44176, 14.067845]]}, "relaxed": {"symbols": ["Hg", "I", "I", "Hg", "I", "I", "Hg", "I", "I", "Hg", "I", "I", "Hg", "I", "I", "Hg", "I", "I", "Hg", "I", "I", "Hg", "I", "I", "Hg", "I", "I", "Hg", "I", "I", "Hg", "I", "I", "Hg", "I", "I", "Se", "In", "In", "Se", "Se", "In", "In", "Se", "Se", "In", "In", "Se", "Se", "In", "In", "Se", "Se", "In", "In", "Se", "Se", "In", "In", "Se", "Se", "In", "In", "Se", "Se", "In", "In", "Se", "Se", "In", "In", "Se", "Se", "In", "In", "Se", "Se", "In", "In", "Se", "Se", "In", "In", "Se", "Se", "In", "In", "Se", "Se", "In", "In", "Se", "Se", "In", "In", "Se", "Se", "In", "In", "Se"], "cell": [[13.840741, 0.0, 0.0], [6.233896, 16.310583, 0.0], [0.0, 0.0, 26.507259]], "positions": [[10.32277, 14.948543, 8.787441], [9.546038, 12.908016, 7.000042], [12.374909, 14.268179, 10.587437], [14.424313, 13.591554, 8.785209], [13.640283, 11.549085, 7.0014], [16.478366, 12.920322, 10.598815], [4.680499, 12.234655, 8.793769], [3.894744, 10.193303, 7.004519], [6.72654, 11.559309, 10.62256], [8.772038, 10.875554, 8.80075], [7.988221, 8.834718, 7.007648], [10.807081, 10.194913, 10.629536], [12.863432, 9.516553, 8.800654], [12.081453, 7.473903, 7.009493], [14.894911, 8.839698, 10.623091], [3.11725, 8.158156, 8.799708], [16.177329, 6.115073, 7.010599], [5.153446, 7.485409, 10.622678], [7.212188, 6.797957, 8.800728], [6.433108, 4.757189, 7.010765], [9.256428, 6.118668, 10.628425], [11.304516, 5.435776, 8.801913], [10.527188, 3.397476, 7.009687], [13.358749, 4.748922, 10.627128], [15.398252, 4.073839, 8.801362], [14.620454, 2.038053, 7.00712], [3.618007, 3.391161, 10.626294], [5.651972, 2.714636, 8.8023], [4.874725, 0.681631, 7.003652], [7.70915, 2.036753, 10.631892], [9.744086, 1.355855, 8.803004], [15.204045, 15.634996, 7.001251], [11.792428, 0.673482, 10.629088], [-0.006198, -0.003723, 8.797014], [5.455221, 14.272234, 7.0], [8.273117, 15.619226, 10.606158], [15.953024, 12.385701, 19.504027], [17.002571, 14.460384, 18.2398], [17.005923, 14.466067, 15.445532], [15.943978, 12.378771, 14.215525], [16.123682, 8.305575, 19.504949], [17.173201, 10.380086, 18.244174], [17.176233, 10.377671, 15.458329], [16.132445, 8.303843, 14.194129], [12.577203, 10.345444, 19.506336], [13.62529, 12.419934, 18.247093], [13.621969, 12.412951, 15.466078], [12.583548, 10.348817, 14.181739], [12.74903, 6.2704, 19.504469], [13.798737, 8.34445, 18.240983], [13.799025, 8.344889, 15.449303], [12.745107, 6.277002, 14.184193], [12.921614, 2.191771, 19.504162], [13.968826, 4.267358, 18.241464], [13.964707, 4.268469, 15.451494], [12.92485, 2.195463, 14.183022], [9.030821, 12.382433, 19.504689], [10.079394, 14.457159, 18.24389], [10.07302, 14.456149, 15.457282], [9.033824, 12.38817, 14.170555], [9.203831, 8.307373, 19.503177], [10.253373, 10.381771, 18.238004], [10.25298, 10.383552, 15.44184], [9.198905, 8.31126, 14.178411], [9.376174, 4.228292, 19.503473], [10.423265, 6.303546, 18.23877], [10.421447, 6.306129, 15.445368], [9.377385, 4.224493, 14.182626], [9.547139, 0.151082, 19.505345], [10.595545, 2.22411, 18.23876], [10.597322, 2.223933, 15.444126], [9.542959, 0.15106, 14.172581], [5.659144, 10.348056, 19.504707], [6.706465, 12.421846, 18.237987], [6.70761, 12.422743, 15.440106], [5.650946, 10.342458, 14.187779], [5.830587, 6.26895, 19.504711], [6.877494, 8.344108, 18.241175], [6.880102, 8.34298, 15.450617], [5.836296, 6.26024, 14.193435], [6.000899, 2.192168, 19.507259], [7.049836, 4.264345, 18.241759], [7.05426, 4.261384, 15.451407], [5.993501, 2.192754, 14.183393], [12.406585, 14.426512, 19.504347], [7.221914, 0.191408, 18.242505], [7.228357, 0.19917, 15.453279], [12.407955, 14.42552, 14.226224], [2.453021, 4.229898, 19.50593], [3.505056, 6.302126, 18.24206], [3.507361, 6.302478, 15.452016], [2.445112, 4.235634, 14.190401], [2.625964, 0.152739, 19.503117], [3.676288, 2.228816, 18.243079], [3.676767, 2.235568, 15.454368], [2.631515, 0.159415, 14.206607], [19.327545, 14.423776, 19.504626], [0.299857, 0.188283, 18.240492], [0.295416, 0.186399, 15.448297], [19.326156, 14.425114, 14.167325]]}}, "notes_on_the_results": {"warnings": ["One barrier is too near zero for this method to settle the type of alignment."]}, "run_times": ["r²SCAN+rVV10 relaxation of a free sheet in VASP, on 7×7 k-points (3 atoms): 397 s on 16 vCPUs (AMD EPYC).", "r²SCAN and HSE06 bands of a free sheet in VASP, on 12×12 k-points, 2 runs (3 to 4 atoms): 164 to 353 s each on 16 vCPUs (AMD EPYC).", "r²SCAN bands of a free sheet with spin–orbit coupling in VASP, on 36×36 k-points (3 atoms): 1,358 s on 16 vCPUs (Intel Xeon).", "r²SCAN+rVV10 relaxation of a free sheet in VASP, on 8×8 k-points (4 atoms): 367 s on 16 vCPUs (AMD EPYC).", "r²SCAN bands of a free sheet with spin–orbit coupling in VASP, on 24×24 k-points (4 atoms): 667 s on 16 vCPUs (AMD EPYC).", "r²SCAN+rVV10 search for the stack's spacing in VASP, on 2×2 k-points (100 atoms): 4,296 s on 60 vCPUs (AMD EPYC).", "r²SCAN+rVV10 relaxation of the stack in VASP, on 2×2 k-points (100 atoms): 10,068 s on 60 vCPUs (Intel Xeon).", "r²SCAN+rVV10 energy and dipole of the stack in VASP, on 2×2 k-points (100 atoms): 1,378 s on 60 vCPUs (Intel Xeon).", "r²SCAN+rVV10 energy and dipole of the stack's lower sheet in VASP, on 2×2 k-points (36 atoms): 901 s on 60 vCPUs (AMD EPYC).", "r²SCAN+rVV10 energy and dipole of the stack's upper sheet in VASP, on 2×2 k-points (64 atoms): 2,475 s on 60 vCPUs (Intel Xeon)."]}